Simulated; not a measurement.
{"formula": "Bi2O2(SO4)", "space_group": "C2/c", "property": "effective masses", "method": {"name": "r²SCAN without spin–orbit coupling or phonons, as the bare bands' conductivity masses, averaged over each edge's carriers at 300 K", "program": "The DFT code and BoltzTraP2 26.3.1", "known_error": "Without spin–orbit coupling, masses in compounds of Tl, Pb, Bi, Po or At can be far off, and in our tests on two lead chalcogenides were about four times the measured ones or more."}, "notes": ["A carrier's mass is the harmonic mean over directions.", "The distance to the next band is the least at one k-point, among the states within 0.1 eV of the edge.", "Spin–orbit coupling on its heavy atoms can change the masses markedly.", "Coordinates of k are in the reciprocal axes of the conventional cell.", "The remaining notes are on the crystal's structure and ground state.", "With spin–orbit coupling a gap in r²SCAN is usually too narrow, so it needn't be nearer the real one than the gap without."], "caution": "Some of these results are doubtful; see the notes after them.", "values": {"electron_mass_mₑ": 0.6, "electron_masses_by_direction_mₑ": {"at 3° from c": 0.43, "along b": 0.51, "at 3° from the normal to the bc plane": 1.4}, "electron_density_of_states_mass_mₑ": 0.64, "effective_density_of_conduction_states_at_300_K_per_cm3": 1.3e+19, "conduction_bottom_at": "Γ", "distance_to_the_next_conduction_band_eV": 0.75, "hole_mass_mₑ": 1.8, "hole_masses_by_direction_mₑ": {"at 2° from c": 1.3, "along b": 1.6, "at 2° from the normal to the bc plane": 3.9}, "hole_density_of_states_mass_mₑ": 3.0, "effective_density_of_valence_states_at_300_K_per_cm3": 1.3e+20, "valence_top_at": "zone-boundary point k = (0.5, 0.5, 0)", "distance_to_the_next_valence_band_eV": 0.27}, "structure": {"cell": {"a": 14.228, "b": 4.229, "c": 8.189, "beta": 106.65}, "sites": [["Bi", "8f", 0.1678, -0.0116, 0.0835], ["S", "4e", 0, 0.45, 0.25], ["O", "8f", 0.0084, 0.2461, 0.4006], ["O", "8f", 0.09, 0.3559, 0.7825], ["O", "8f", 0.2481, 0.4734, 0.6221]], "relaxed_in": "r²SCAN", "starting_structure": "a calculated one from the Open Quantum Materials Database"}, "ground_state": {"method": "r²SCAN", "program": "dft", "energy_above_hull_meV_per_atom": 0, "magnetic_order": "none"}, "notes_on_the_results": {"notes": ["With spin–orbit coupling the conduction bottom is at the zone-boundary point k = (1, 0, 0), so the electrons' masses may differ from these.", "The remaining notes are on the crystal's structure and ground state.", "Without spin–orbit coupling, a wide gap in r²SCAN of an oxide of Bi is typically within about 10% of the measured edge of absorption."]}, "run_times": {"this_property": ["r²SCAN single point with band energies, 5 runs (18 atoms, 36 k-points): from 4 s (bands at 64 k-points) to 18 s (bands at 320 k-points) on 16 vCPUs (AMD EPYC), summing to 60 s.", "r²SCAN single point with band energies (18 atoms, 36 k-points, bands at 40 k-points): 13 s on 4 vCPUs (AMD EPYC).", "BoltzTraP2, band interpolation and Boltzmann transport (18 atoms, 4 bands, 619 irreducible k-points): 23 s on 4 vCPUs (Intel Xeon).", "Together these used 18 vCPU-minutes."]}}